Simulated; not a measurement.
{"formula": "Y2Se", "space_group": "P-3m1", "property": "magnetic ground state among collinear orders", "method": {"name": "r²SCAN+rVV10", "program": "dft", "known_error": "On metals with no moment on V to Ni or in an f shell in our tests, it told rightly whether a magnet has a net moment or is an antiferromagnet in 4 of 7, gave moments to 7 of 18 that have no magnetic order, and made weak magnets' moments several times too large. Its competing phases and elements may have used any of our builds. Put on one zero, their energies agreed within 0.13 meV per atom in nine of ten, but about one magnetic run in fifty ended in another state."}, "notes": ["The moments are spins alone, and a site's is that within a sphere whose radius is about 0.4 of its atom's shortest bond.", "r²SCAN+rVV10 can give a metal moments that are too large, or that the real one lacks, and can choose the wrong order."], "caution": "Some of these results are doubtful; see the notes after them.", "values": {"magnetic_order": "antiferromagnetic", "kind_of_order_is_decided_in_this_method": true, "net_moment_μB_per_formula_unit": 0.0, "site_moments_μB": {"Y": [0.24, -0.24]}, "list_of_orders": [{"order": "the ground state's order (spins opposed in none of the Y–Y pairs at 3.58 Å, all at 4.31 Å and all at 5.77 Å)", "energy_meV_per_magnetic_atom": -15.0}, {"order": "weak moments", "energy_meV_per_magnetic_atom": -10.0}, {"order": "parallel spins", "energy_meV_per_magnetic_atom": 0}, {"order": "no moments", "energy_meV_per_magnetic_atom": 51}]}, "structure": {"cell": {"a": 3.847, "c": 6.484}, "sites": [["Y", "2d", "1/3", "2/3", 0.2816], ["Se", "1a", 0, 0, 0]], "relaxed_in": "r²SCAN+rVV10", "starting_structure": "a calculated one from the Alexandria database"}, "ground_state": {"method": "r²SCAN+rVV10", "program": "dft", "energy_above_hull_meV_per_atom": 0}, "notes_on_the_results": {"notes": ["By their coarse meshes of k-points, the list's energies can be several meV off.", "Spins are parallel out to 3.85 Å, and opposed in all of the Y–Y pairs at 4.27 Å and in none at 5.27 Å. The spins form (001) layers 2.8 to 3.7 Å apart, two up and two down. The pairs that Se bridges at over 140° are Y–Se–Y at 5.75 Å (180°), all opposed.", "This is the lowest state found from nine collinear starts. The list's distances and energies, per Y, are from rougher runs with fewer k-points, on the structure relaxed from parallel spins. With the two compared states relaxed and with the full k-points, this state lies 16.2 meV per Y below parallel spins."]}}